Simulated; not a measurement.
{"formula": "Ca3RhZn3", "space_group": "C2/m", "property": "plasma frequency and Fermi velocity", "method": {"name": "r²SCAN", "program": "The DFT code and BoltzTraP2 26.3.1", "known_error": "In our tests on 28 metals, its plasma frequencies missed the measured ones by 13% in the median and were mostly too high, most of all in the magnets Fe and FeSn, at 1.7 and 2.6 times the measured."}, "notes": ["BoltzTraP2 interpolated the bands from 3851 irreducible k-points. The sums over the Fermi surface are at 300 K, without spin–orbit coupling. The plasma frequency is Drude's, unscreened. All electrons are taken to have one mean free path λ, which isn't calculated. Correlations that make electrons heavier are left out."], "structure": {"cell": {"a": 10.834, "b": 4.156, "c": 15.198, "beta": 106.61}, "sites": [["Ca", "4i", 0.0216, 0, 0.3879], ["Ca", "4i", 0.1123, 0, 0.922], ["Ca", "4i", 0.2515, 0, 0.2435], ["Rh", "4i", 0.2776, 0, 0.6203], ["Zn", "4i", 0.3226, 0, 0.4635], ["Zn", "4i", 0.4047, 0, 0.9223], ["Zn", "4i", 0.4542, 0, 0.7674]], "relaxed_in": "r²SCAN", "starting_structure": "a calculated one from the Alexandria database"}, "values": {"plasma_frequency_eV": 3.27, "rms_fermi_velocity_1e5_m_per_s": 3.77, "resistivity_times_mean_free_path_1e-16_ohm_m2": 20.0, "lowest_plasma_frequency_eV": 2.48, "highest_plasma_frequency_eV": 3.68, "resistivity_times_mean_free_path_along_best_axis_1e-16_ohm_m2": 16.2, "resistivity_times_mean_free_path_along_worst_axis_1e-16_ohm_m2": 30.1}, "ground_state": {"method": "r²SCAN", "program": "dft", "energy_above_hull_meV_per_atom": 27, "magnetic_order": "none"}, "notes_on_the_results": {"notes": ["The plasma frequency is 3.68 eV at 3° from the normal to the ab plane, 3.51 along b and 2.48 at 3° from a, with a root mean square of 3.27. On their own k-mesh, these sums have 0.67 states per eV and atom at the Fermi level.", "The resistivity times λ is 16.2 × 10⁻¹⁶ Ω m² at 7° from the normal to the ab plane, 18.1 along b and 30.1 at 7° from a, with a harmonic mean of 20.0."]}, "run_times": {"this_property": ["r²SCAN single point with band energies, 11 runs (14 atoms, 144 k-points): from 13 s (bands at 64 k-points) to 91 s (bands at 1,573 k-points) on 16 vCPUs (AMD EPYC), summing to 9.6 min.", "BoltzTraP2, band interpolation and Boltzmann transport, 4 runs (14 atoms, 9 bands): from 4 s (64 irreducible k-points) to 13 s (1,573 irreducible k-points) on 4 vCPUs (AMD EPYC), summing to 28 s.", "BoltzTraP2, band interpolation and Boltzmann transport (14 atoms, 9 bands, 3,851 irreducible k-points): 34 s on 32 vCPUs (AMD EPYC).", "Together these used 2.9 vCPU-hours."]}}